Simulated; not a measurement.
{"formula": "YTiSb", "space_group": "P4/nmm", "property": "orbital make-up of the electronic states", "method": {"name": "r²SCAN, with Löwdin's projections of the states", "program": "our DFT code", "known_error": "In our tests on 61 crystals, our DFT code and VASP agreed within 0.05 eV on a centre and 1 point on a share nine times in ten, but another choice of orbitals often changes a share by 10 to 60% of itself, and typically moves a centre by 0.1 eV, or by 0.3 for an early metal's d and 0.7 for a metal's p."}, "notes": ["Our DFT code projects the states on free atoms' orbitals, made orthogonal by Löwdin's method, and our own script averages over energy, so counts and shares are approximate.", "A shell's centre is the mean energy of the middle 80% of its filled states, over all its element's atoms, and its marks are the means around their 10% and 90% points. Its count includes its share of the bonds, so a formally empty shell has one too.", "Energies are from the Fermi level, and states are counted down to −17 eV. A shell may have gaps between its marks, so its centre is a mean and needn't be a level. Weight in a distant band can pull a mark far out, and the centre too.", "Densities of states are of both spins, and are converged to about 5%, except beside narrow peaks and in dips. Those at the Fermi level are averaged over about 0.1 eV, so beside a steep edge they take in its tail.", "The rest of the states lies in shells that aren't named, such as most elements' outer s, or in no orbital, as between the atoms. Most metals' empty p shells aren't projected on, so their neighbours' counts and shares take in part of that weight.", "The d shell of Y is wide enough to take in part of the neighbours' states, so its weight in the filled states and at the Fermi level can be too high.", "These states are calculated without spin–orbit coupling, which would split Sb 5p.", "The remaining notes are on the crystal's structure and ground state.", "r²SCAN can give a metal moments that are too large, or that the real one lacks, and can choose the wrong order."], "caution": "The crystal's structure or ground state is in some doubt; see the notes after the results.", "structure": {"origin_choice": 2, "cell": {"a": 4.192, "c": 8}, "sites": [["Y", "2c", 0.25, 0.25, 0.3534], ["Ti", "2a", 0.75, 0.25, 0], ["Sb", "2c", 0.25, 0.25, 0.751]], "relaxed_in": "r²SCAN", "starting_structure": "a calculated one from the Alexandria database"}, "values": {"filled_shells": {"Y 4d": {"electrons_per_atom": 2.3, "centre_eV": -1.9, "lower_mark_eV": null, "upper_mark_eV": -0.2}, "Ti 3d": {"electrons_per_atom": 2.9, "centre_eV": -1.5, "lower_mark_eV": -3.8, "upper_mark_eV": -0.4}, "Sb 5s": {"electrons_per_atom": 1.5, "centre_eV": -10.17, "lower_mark_eV": -10.7, "upper_mark_eV": -9.0}, "Sb 5p": {"electrons_per_atom": 3.8, "centre_eV": -3.47, "lower_mark_eV": -4.8, "upper_mark_eV": -2.2}}, "states_at_the_fermi_level_per_eV_per_atom": 0.62, "mean_states_per_eV_per_atom_in_ranges_from_the_fermi_level": {"−1.5 to 0 eV": 0.84, "−0.3 to 0 eV": 0.78, "0 to 0.3 eV": 0.6, "0 to 1.5 eV": 0.88}, "shares_at_the_fermi_level_percent": {"Y 4d": 45, "Ti 3d": 44, "Sb 5p": 3, "the rest": 8}, "states_at_the_fermi_level_per_eV_per_atom_of_its_element": {"Y 4d": 0.83, "Ti 3d": 0.81, "Sb 5s": 0.005, "Sb 5p": 0.05}}, "ground_state": {"method": "r²SCAN", "program": "our DFT code", "energy_above_hull_meV_per_atom": 52, "magnetic_order": "antiferromagnetic"}, "notes_on_the_results": {"notes": ["Part of Y 4d lies far down, among the s bands, which pull its lower mark down to −6.6 eV, so that isn't given as a value.", "Within 1.5 eV of the Fermi level the density of states, per eV and atom and averaged over about 0.1 eV, is highest (1.46) at −1.15 eV. It stays above half of that from −1.38 to −0.83 eV. Within 1.5 eV of the Fermi level it is lowest (0.35) at the lower end of that range.", "The remaining notes are on the crystal's structure and ground state.", "In its magnetic order, a distortion shifts atoms by up to 0.03 Å, which is averaged out in the structure that is given."]}, "run_times": {"this_property": ["Our DFT code, r²SCAN single point with density of states (24 atoms, 90 k-points, 528-point k-mesh for the density of states, spin-polarised): 2.5 min on 16 vCPUs (AMD EPYC)."]}}